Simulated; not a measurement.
{"formula": "Sr3Cr2O8", "space_group": "R-3m", "property": "relaxed structure and ground state", "method": {"name": "LDA", "program": "dft", "in_general": "The crystal is relaxed with density functional theory in a plane-wave PAW code, using LDA, the local density approximation, with spin. DFT starts from a learned potential's guess (PET-MAD or PET-OMat) where that lies near the starting structure, and from the starting structure too where the guess goes far. A few collinear magnetic orders are tried wherever a moment survives, and the relaxation keeps the starting symmetry unless such an order lowers it. All this is at 0 K, for perfectly ordered crystals, without zero-point energy, spin–orbit coupling, a Hubbard U or long-range dispersion forces.", "caveats": ["The ground state's runs didn't search the filling of the open d or f shell, so a state of lower energy, perhaps with a gap, may have been missed.", "Its PAW files were made for PBE, and in tests two programs' LDA formation energies typically differed by 0.01 eV per atom, and by 0.02 in oxides."]}, "caution": "Some of these results are doubtful; see the notes after them.", "structure": {"cell": {"a": 5.422, "c": 19.898}, "sites": [["Sr", "3a", 0, 0, 0], ["Sr", "6c", 0, 0, 0.2031], ["Cr", "6c", 0, 0, 0.4059], ["O", "6c", 0, 0, 0.3222], ["O", "18h", 0.1655, 0.8345, 0.1023]], "relaxed_in": "LDA", "starting_structure": "a measured one from the Crystallography Open Database", "before_relaxation": {"space_group": "R-3m", "cell": {"a": 5.562, "c": 20.221}, "sites": [["Sr", "3a", 0, 0, 0], ["Sr", "6c", 0, 0, 0.203], ["Cr", "6c", 0, 0, 0.405], ["O", "6c", 0, 0, 0.323], ["O", "18h", 0.164, 0.836, 0.103]]}}, "values": {"volume_Å3_per_atom": 12.99, "density_g_per_cm3": 4.87, "formation_energy_eV_per_atom": -2.801, "band_gap_eV": 0.0, "magnetic_order": "ferromagnetic", "net_spin_moment_μB_per_formula_unit": 2.0, "largest_atomic_spin_moment_μB": 0.68}, "measured": ["Measured at an unlisted temperature: a = 5.562 Å and c = 20.221 Å (Cuno and Müller-Buschbaum, Zeitschrift für anorganische und allgemeine Chemie, 1989; COD 2002131). The relaxed volume is 6.5% smaller. In the measured cell, the relaxed fractional coordinates put every atom within 0.02 Å of its measured place."], "notes_on_the_results": {"notes": ["Relaxed Sr₃Cr₂O₈: space group R-3m, 13 atoms in the primitive cell, 12.99 Å³ per atom, 4.87 g/cm³", "Neighbours: Sr1 has 12 O (6 at 2.56 and 6 at 3.14 Å) [distorted SrO₁₂ icosahedron]. Sr2 has 10 O (1 at 2.37, 3 at 2.54 and 6 at 2.77 Å). Cr has 4 O (1 at 1.67 and 3 at 1.68 Å) [CrO₄ tetrahedron]. O1 has 1 Cr at 1.67 Å and 4 Sr (1 at 2.37 and 3 at 3.14 Å). O2 has 1 Cr at 1.68 Å and 4 Sr (1 at 2.54, 1 at 2.56 and 2 at 2.77 Å). The shortest Sr–Cr distance is 3.33 Å, Sr–Sr 3.45 Å and Cr–Cr 3.74 Å.", "Formation energy: −2.801 eV per atom, from fcc Sr (space group Fm-3m), bcc Cr (space group Im-3m) and O₂ molecules.", "Magnetism: ferromagnetic, with a net moment of 2.00 μB per formula unit (μ₀M = 0.138 T). The moments within atomic spheres, whose radii are about 0.4 of each atom's shortest bond and so grow with it, are Cr 0.68 μB.", "This is the lowest state found from 19 collinear starts. On the structure relaxed from parallel spins, rougher runs with fewer k-points give the states these energies in meV per Cr, by the share of Cr–Cr pairs that are opposed: parallel, 0; all at 3.74 Å and none at 4.26 Å, +4.9; none at 3.74 Å and all at 4.26 Å, +6.2; all at 3.74 Å and all at 4.26 Å, +6.3. With the full k-points, and relaxed only where that promised a gain, the best other state lies 4.9 meV per Cr higher. The list leaves out further states, from +14.4 up.", "The Cr ions lie on a symmetry axis with their d level partly filled. Uniform strains that split it led to no clearly lower state, but no run started from a Jahn–Teller distortion that alternates from ion to ion. So LDA could have missed a gap that needs such a distortion, or an order of the orbitals or charges.", "Band gap (LDA): none, so it is a metal. The density of states at the Fermi level, averaged over about 0.1 eV, is 0.68 per eV per atom. Its spin polarisation is 100%, in favour of the majority spin. It is a half-metal: the minority spin has a gap of 3.36 eV, with the Fermi level 2.95 eV above the gap's lower edge."]}, "run_times": {"this_calculation": ["LDA single point, 17 runs: from 3 s (13 atoms, 128 k-points, light settings) to 27 s (13 atoms, 108 k-points, spin-polarised, light settings) on 4 vCPUs, summing to 3.5 min.", "LDA single point, 9 runs (spin-polarised): from 4 s (26 atoms, 64 k-points, light settings) to 35 s (52 atoms, 64 k-points, light settings) on 16 vCPUs, summing to 2.1 min.", "LDA relaxation, 3 runs (13 atoms, spin-polarised): from 22 s (245 k-points, 8 steps) to 78 s (240 k-points, 9 steps) on 16 vCPUs, summing to 2.4 min.", "LDA single point with band energies, 2 runs (13 atoms, 784 k-points, spin-polarised): 20 s (bands at 32 k-points) and 24 s (bands at 165 k-points) on 16 vCPUs (Intel Xeon).", "Together these used 97 vCPU-minutes."]}}